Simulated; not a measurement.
{"formula": "La2B3Cl", "space_group": "P-6m2", "property": "orbital make-up of the electronic states", "method": {"name": "r²SCAN, with Löwdin's projections of the states", "program": "our DFT code", "known_error": "In our tests on 61 crystals, our DFT code and VASP agreed within 0.05 eV on a centre and 1 point on a share nine times in ten, but another choice of orbitals often changes a share by 10 to 60% of itself, and typically moves a centre by 0.1 eV, or by 0.3 for an early metal's d and 0.7 for a metal's p."}, "notes": ["Our DFT code projects the states on free atoms' orbitals, made orthogonal by Löwdin's method, and our own script averages over energy, so counts and shares are approximate.", "A shell's centre is the mean energy of the middle 80% of its filled states, over all its element's atoms, and its marks are the means around their 10% and 90% points. Its count includes its share of the bonds, so a formally empty shell has one too.", "Energies are from the Fermi level, and states are counted down to −12 eV, or −17 for La 5d, B 2p and Cl 3p. A shell may have gaps between its marks, so its centre is a mean and needn't be a level. Weight in a distant band can pull a mark far out, and the centre too.", "Densities of states are of both spins, and are converged to about 5%, except beside narrow peaks and in dips. Those at the Fermi level are averaged over about 0.1 eV, so beside a steep edge they take in its tail.", "The rest of the states lies in shells that aren't named, such as most elements' outer s, or in no orbital, as between the atoms. Most metals' empty p shells aren't projected on, so their neighbours' counts and shares take in part of that weight.", "The d shell of La is wide enough to take in part of the neighbours' states, so its weight in the filled states and at the Fermi level can be too high.", "The f shell of La is empty in the free atom, so its count is mixed in from other states, and its weight in the filled states and at the Fermi level depends much on the projection."], "structure": {"cell": {"a": 7.814, "c": 8.24}, "sites": [["La", "2g", 0, 0, 0.2405], ["La", "6n", 0.5005, 0.4995, 0.2266], ["B", "3j", 0.1394, 0.8606, 0], ["B", "3j", 0.2628, 0.7372, 0], ["B", "3j", 0.7372, 0.2628, 0], ["B", "3j", 0.861, 0.139, 0], ["Cl", "1d", "1/3", "2/3", 0.5], ["Cl", "3k", 0.8307, 0.1693, 0.5]], "relaxed_in": "r²SCAN", "starting_structure": "a calculated one from the Materials Project"}, "values": {"filled_shells": {"La 5d": {"electrons_per_atom": 2.0, "centre_eV": -3.15, "lower_mark_eV": -8.2, "upper_mark_eV": -0.4}, "La 4f": {"electrons_per_atom": 0.2, "centre_eV": -2.7, "lower_mark_eV": -7.2, "upper_mark_eV": -0.2}, "B 2p": {"electrons_per_atom": 2.3, "centre_eV": -4.19, "lower_mark_eV": -8.9, "upper_mark_eV": -1.9}, "Cl 3p": {"electrons_per_atom": 5.3, "centre_eV": -6.98, "lower_mark_eV": -7.5, "upper_mark_eV": -6.4}}, "states_at_the_fermi_level_per_eV_per_atom": 0.42, "mean_states_per_eV_per_atom_in_ranges_from_the_fermi_level": {"−1.5 to 0 eV": 0.17, "−0.3 to 0 eV": 0.27, "0 to 0.3 eV": 0.55, "0 to 1.5 eV": 0.77}, "shares_at_the_fermi_level_percent": {"La 5d": 65, "La 4f": 12, "B 2p": 11, "Cl 3p": 1, "the rest": 11}, "states_at_the_fermi_level_per_eV_per_atom_of_its_element": {"La 5d": 0.82, "La 4f": 0.15, "B 2p": 0.095, "Cl 3p": 0.022}}, "ground_state": {"method": "r²SCAN", "program": "our DFT code", "energy_above_hull_meV_per_atom": 0, "magnetic_order": "none"}, "notes_on_the_results": {"notes": ["Within 1.5 eV of the Fermi level the density of states, per eV and atom and averaged over about 0.1 eV, is highest (1.47) at the upper end of that range. Within 1.5 eV of the Fermi level it is lowest (0.053) at −1.35 eV.", "The remaining notes are on the crystal's structure and ground state.", "The crystal's relaxation began in space group P-6 with 24 atoms in the primitive cell, and ended within 0.03 Å of the higher symmetry of space group P-6m2."]}, "run_times": {"this_property": ["Our DFT code, r²SCAN single point with density of states (24 atoms, 180 k-points, 800-point k-mesh for the density of states): 95 s on 16 vCPUs (AMD EPYC)."]}}